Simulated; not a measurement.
{"formula": "LiGaOS", "space_group": "Pmc2_1", "property": "effective masses", "method": {"name": "r²SCAN without spin–orbit coupling or phonons, as the bare bands' conductivity masses, averaged over each edge's carriers at 300 K", "program": "The DFT code and BoltzTraP2 26.3.1", "known_error": "In our tests against HSE06 with spin–orbit coupling, r²SCAN's mean masses were 8% off for the electrons of 12 semiconductors and 13% off for the holes of nine, which were mostly too light."}, "notes": ["A carrier's mass is the harmonic mean over directions.", "The distance to the next band is the least at one k-point, among the states within 0.1 eV of the edge.", "Coordinates of k are in the reciprocal axes of the conventional cell.", "The remaining notes are on the crystal's structure and ground state.", "The gap in r²SCAN is typically 20 to 30% too narrow, by our tests."], "structure": {"cell": {"a": 3.562, "b": 6.445, "c": 5.403}, "sites": [["Li", "2a", 0, 0.22, 0], ["Ga", "2b", 0.5, 0.3704, 0.4149], ["O", "2b", 0.5, 0.372, 0.069], ["S", "2a", 0, 0.1844, 0.5408]], "relaxed_in": "r²SCAN", "starting_structure": "a calculated one from the Open Quantum Materials Database"}, "values": {"electron_mass_mₑ": 0.34, "electron_masses_by_direction_mₑ": {"along a": 0.27, "along c": 0.37, "along b": 0.41}, "electron_density_of_states_mass_mₑ": 0.34, "effective_density_of_conduction_states_at_300_K_per_cm3": 4.9e+18, "conduction_bottom_at": "Γ", "distance_to_the_next_conduction_band_eV": 1.57, "hole_mass_mₑ": 1.3, "hole_masses_by_direction_mₑ": {"along c": 0.93, "along a": 1.4, "along b": 2.3}, "hole_density_of_states_mass_mₑ": 2.2, "effective_density_of_valence_states_at_300_K_per_cm3": 8e+19, "valence_top_at": "near k = (0.5, 0, 0.4)", "distance_to_the_next_valence_band_eV": 0.0}, "ground_state": {"method": "r²SCAN", "program": "dft", "energy_above_hull_meV_per_atom": 39, "magnetic_order": "none"}, "run_times": {"this_property": ["r²SCAN single point with band energies, 3 runs (8 atoms, 90 k-points): from 9 s (bands at 1 k-point) to 22 s (bands at 149 k-points) on 4 vCPUs (Intel Xeon), summing to 45 s.", "r²SCAN single point with band energies, 4 runs (8 atoms, 90 k-points): from 3 s to 12 s (both of those: bands at 320 k-points) on 16 vCPUs, summing to 28 s.", "BoltzTraP2, band interpolation and Boltzmann transport (8 atoms, 4 bands, 731 irreducible k-points): 33 s on 4 vCPUs (AMD EPYC).", "Together these used 13 vCPU-minutes."]}}